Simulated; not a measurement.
{"formula": "Mn8O13F3", "space_group": "Pm", "property": "relaxed structure and formation energy", "method": {"name": "r²SCAN+U (U = 1.7 eV on Mn)", "program": "dft", "known_error": "On oxides and halides with a U in our tests, it missed measured formation enthalpies by 0.03 eV per atom and volumes by 1% on average. Its competing phases and elements may have used any of our builds. Put on one zero, their energies agreed within 0.13 meV per atom in nine of ten, but about one magnetic run in fifty ended in another state."}, "notes": ["A learned potential took the relaxation's first steps, and DFT finished it. No distortion of lower symmetry was looked for, except any that an order of spins or orbitals brings, so the crystal may be unstable against one.", "The hull is built from a list of measured and predicted phases of these elements, in the same method. Most of those were relaxed by a learned potential and then loosely by DFT, which in a few left the potential's cell as it was.", "The energies of the metals with a U, and of O₂, F₂ and Cl₂, each have a shift that is fitted to measured formation enthalpies.", "In our tests on fluorides of Cr and Co, the method favoured the metal's higher valence by about 0.2 eV per metal atom, which bears on the energy above the hull.", "A label such as Mn1 counts that element's sites, in the structure's order.", "The formation energy is relative to Mn's fitted energy, O₂'s fitted energy and F₂'s fitted energy.", "Its gap is called direct or indirect in the zone of the magnetic cell, which is twice as large as the crystal's primitive cell and folds its bands.", "In our tests on oxides, the gap in r²SCAN with a U missed measured ones by 0.5 eV on average, and was about as often too wide as too narrow.", "r²SCAN+U can choose the wrong magnetic order, or give one to a crystal that really has none."], "caution": "Some of these results are doubtful; see the notes after them.", "structure": {"cell": {"a": 4.548, "b": 5.838, "c": 9.088, "beta": 94.36}, "sites": [["Mn", "1a", 0, 0, 0], ["Mn", "1a", 0.0295, 0, 0.4867], ["Mn", "1b", 0.0285, 0.5, 0.9859], ["Mn", "1b", 0.0377, 0.5, 0.4824], ["Mn", "2c", 0.4981, 0.2413, 0.2482], ["Mn", "2c", 0.5665, 0.2512, 0.7209], ["O", "1a", 0.329, 0, 0.3418], ["O", "1a", 0.6787, 0, 0.1548], ["O", "1a", 0.742, 0, 0.631], ["O", "1b", 0.3249, 0.5, 0.3424], ["O", "1b", 0.7415, 0.5, 0.6324], ["O", "2c", 0.2048, 0.2506, 0.0948], ["O", "2c", 0.2291, 0.2512, 0.5843], ["O", "2c", 0.8333, 0.2505, 0.3893], ["O", "2c", 0.8396, 0.2491, 0.8835], ["F", "1a", 0.3685, 0, 0.8198], ["F", "1b", 0.3604, 0.5, 0.8261], ["F", "1b", 0.6824, 0.5, 0.1497]], "relaxed_in": "r²SCAN+U (U = 1.7 eV on Mn)", "before_relaxation": {"source": "a calculated one from the Materials Project", "space_group": "Pm", "cell": {"a": 4.527, "b": 5.974, "c": 9.35, "beta": 94.12}, "sites": [["Mn", "1a", 0, 0, 0], ["Mn", "1a", 0.0332, 0, 0.4858], ["Mn", "1b", 0.0334, 0.5, 0.986], ["Mn", "1b", 0.04, 0.5, 0.4817], ["Mn", "2c", 0.5028, 0.2427, 0.247], ["Mn", "2c", 0.5691, 0.2507, 0.7223], ["O", "1a", 0.3021, 0, 0.3255], ["O", "1a", 0.7054, 0, 0.1632], ["O", "1a", 0.767, 0, 0.6432], ["O", "1b", 0.2984, 0.5, 0.3253], ["O", "1b", 0.7708, 0.5, 0.6466], ["O", "2c", 0.2359, 0.2481, 0.079], ["O", "2c", 0.2537, 0.2514, 0.571], ["O", "2c", 0.8092, 0.2504, 0.4033], ["O", "2c", 0.8135, 0.251, 0.8968], ["F", "1a", 0.3469, 0, 0.8108], ["F", "1b", 0.3382, 0.5, 0.8147], ["F", "1b", 0.7151, 0.5, 0.1585]]}}, "values": {"formation_energy_eV_per_atom": -2.013, "energy_above_hull_meV_per_atom": 32, "band_gap_eV": 0.28, "gap_is_direct": false, "least_direct_gap_eV": 0.37, "density_g_per_cm3": 4.86, "volume_Å3_per_atom": 10.02, "magnetic_order": "antiferromagnetic", "kind_of_order_is_decided_in_this_method": true, "net_moment_μB_per_formula_unit": 0.0, "dimensions_of_bonding": 3, "is_polar": true, "nearest_neighbours_Å": {"Mn–O": 1.84, "Mn–F": 1.97}, "neighbours": {"Mn1": "5 O (2 at 1.90, 2 at 1.91 and 1 at 2.10 Å) and 1 F at 2.43 Å [MnO₅F octahedron, uneven bonds, angles 80 to 100°]", "Mn2 and Mn4": "6 O at 1.89 to 1.99 Å [MnO₆ octahedron, angles 79 to 101°]", "Mn3": "4 O at 1.90 Å and 2 F at 2.17 and 2.25 Å [MnO₄F₂ octahedron, uneven bonds, angles 80 to 101°]", "Mn5": "5 O at 1.84 to 1.93 Å and 1 F at 1.97 Å [MnO₅F octahedron, angles 79 to 101°]", "Mn6": "4 O at 1.86 to 1.90 Å and 2 F at 1.97 and 2.01 Å [MnO₄F₂ octahedron, angles 81 to 102°]", "O1, O3, O5, O6, O7, O8 and O9": "3 Mn at 1.84 to 1.99 Å", "O2": "3 Mn (2 at 1.87 and 1 at 2.10 Å, the nearest two 98° apart)", "O4": "3 Mn (1 at 1.89 and 2 at 1.93 Å)", "F1": "3 Mn (2 at 1.97 and 1 at 2.43 Å, the nearest two 96° apart)", "F2": "3 Mn (2 at 2.01 and 1 at 2.17 Å)", "F3": "3 Mn (2 at 1.97 and 1 at 2.25 Å, the nearest two 100° apart)"}, "shortest_distances_of_other_pairs_Å": {"Mn–Mn": 2.82}, "lowest_mixture_of_other_formulas": [{"formula": "MnO2", "space_group": "P4_2/mnm", "share_of_atoms": 0.812, "formation_energy_eV_per_atom": -1.836, "structure_is_from": "the Materials Project"}, {"formula": "MnF2", "space_group": "P4_2/mnm", "share_of_atoms": 0.188, "formation_energy_eV_per_atom": -2.953, "structure_is_from": "the Materials Project"}], "energy_above_that_mixture_meV_per_atom": 32}, "notes_on_the_results": {"notes": ["Through their 5 O and 1 F, Mn1 and Mn5 each share edges with 2 Mn, and corners with 8 Mn (Mn–O/F–Mn 128 to 132°). Through their 6 O, Mn2 and Mn4 each share edges with 2 Mn, and corners with 8 Mn (Mn–O–Mn 128 to 131°). Through their 4 O and 2 F, Mn3 and Mn6 each share edges with 2 Mn, and corners with 8 Mn (Mn–O/F–Mn 129 to 134°).", "No other structure of this formula was found to lie lower.", "Occupations of the d shells' natural orbitals, out of 1 for each spin, with U = 1.7 eV on Mn: Mn1, majority 0.99 × 3, 0.94, 0.44 and minority 0.26, 0.13, 0.09, 0.08, 0.07; Mn2, majority 0.99 × 3, 0.62, 0.49 and minority 0.30, 0.25, 0.12, 0.11, 0.08; Mn3, majority 0.99 × 3, 0.97, 0.45 and minority 0.26, 0.11, 0.09, 0.08, 0.07; Mn4, majority 0.99 × 3, 0.53, 0.49 and minority 0.32, 0.28, 0.13 × 2, 0.08. Other sites are left out.", "The electrons with a U may settle in several states, and this is the lowest that a search found in this cell."]}, "run_times": {"relaxation_and_ground_state": ["The learned potential PET-OMat, first guess at the structure, which DFT may not use (24 atoms): 14 s on 4 vCPUs (AMD EPYC).", "r²SCAN+U single point, 6 runs (24 atoms, 36 k-points, spin-polarised): 26 to 63 s each on 4 vCPUs (AMD EPYC), summing to 4.7 min.", "r²SCAN+U single point, 72 runs (spin-polarised): from 11 s (48 atoms, 12 k-points, light settings) to 80 s (24 atoms, 384 k-points) on 16 vCPUs, summing to 36 min.", "r²SCAN+U search for the lowest filling of the orbitals, 2 runs (spin-polarised, light settings): 61 s (48 atoms, 8 k-points) and 89 s (24 atoms, 18 k-points) on 4 vCPUs (AMD EPYC).", "r²SCAN+U relaxation, 11 runs (spin-polarised): from 38 s (24 atoms, 80 k-points, 6 steps) to 98 s (24 atoms, 80 k-points, 10 steps) on 16 vCPUs, summing to 13 min.", "r²SCAN+U single point with band energies, 2 runs (48 atoms, 80 k-points, spin-polarised): 60 s (bands at 21 k-points) and 1.9 min (bands at 100 k-points) on 16 vCPUs (AMD EPYC).", "Together these used 14 vCPU-hours."]}}